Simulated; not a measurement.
{"formula": "CsGd2Ag3Se5", "space_group": "Cmcm", "property": "refractive index and optical absorption", "method": {"name": "r²SCAN+rVV10 by independent particles, moved to HSE06's gap, without excitons, local fields, phonons or spin–orbit coupling", "program": "dft", "known_error": "We have no test on magnets, and in our tests on 54 other crystals with direct gaps over 1.2 eV, it missed the refractive index measured below the gap by 3% on average."}, "notes": ["In a magnet one shift for all transitions is crude, and those within an ion's own shell, which colour many such crystals, are missing. r²SCAN+rVV10 misplaces the f levels of Gd, so the transitions from or to them are unreliable.", "The onsets share the error of HSE06's gap. In our tests on 80 compounds of Cu or Ag, HSE06 missed the measured gap by 0.35 eV on average, and was usually too narrow.", "The remaining notes are on the crystal's structure and ground state.", "The gap in r²SCAN+rVV10 is typically 20 to 30% too narrow, by our tests.", "r²SCAN+rVV10 can choose the wrong magnetic order, or give one to a crystal that really has none."], "structure": {"cell": {"a": 4.292, "b": 15.385, "c": 17.515}, "sites": [["Cs", "4c", 0, 0.0611, 0.25], ["Ag", "4c", 0, 0.3437, 0.25], ["Ag", "8f", 0, 0.4174, 0.5396], ["Gd", "8f", 0, 0.1929, 0.5952], ["Se", "4c", 0, 0.7468, 0.25], ["Se", "8f", 0, 0.1797, 0.07], ["Se", "8f", 0, 0.4326, 0.1171]], "relaxed_in": "r²SCAN+rVV10", "starting_structure": "a measured one from the Crystallography Open Database"}, "values": {"refractive_index_at_long_wavelengths": 2.64, "electronic_permittivity": 6.96, "refractive_index_at_589_nm": 2.96, "refractive_index_at_589_nm_by_polarisation": {"along a": 2.96, "along b": 2.89, "along c": 3.04}, "birefringence_at_long_wavelengths": 0.102, "birefringence_at_589_nm": 0.146, "abbe_number": null, "onset_of_direct_absorption_at_1_per_μm_eV": 2.31, "onset_above_band_gap_eV": 0.21, "onset_of_direct_absorption_at_10_per_μm_eV": 2.85, "direct_absorption_at_589_nm_per_μm": 0, "efficiency_of_an_ideal_solar_cell_0.5_μm_thick_by_direct_absorption_percent": 16.4}, "ground_state": {"method": "r²SCAN+rVV10", "program": "dft", "energy_above_hull_meV_per_atom": 0, "magnetic_order": "antiferromagnetic"}, "notes_on_the_results": {"notes": ["Every transition is moved up by 0.51 eV, which makes the least direct gap 2.11 eV, as in HSE06. That is also its band gap.", "The transition across r²SCAN+rVV10's least direct gap is allowed: its Kane energy 2|p|²/m is 1.41 eV, as a mean over polarisations (4.2 along a, 0.00 along b and 0.00 along c).", "Some polarisation reaches 1 per μm at 2.14 eV, and at 2.38 eV all of them do, a spread of 0.24 eV. By axis, it is first reached at 2.14 eV along a, 2.33 eV along b and 2.38 eV along c.", "Up to 9 eV, the mean ε₂, smoothed by 0.1 eV, has a peak of 8.7 at 3.7 eV.", "The mean index rises by 0.3199 from 656 to 486 nm, for an Abbe number of 6.1, which doesn't count, since the crystal absorbs at or near those wavelengths.", "Sunlight (AM1.5G) offers 12.3 mA/cm² above the band gap of 2.11 eV, of which a film 500 nm thick on a mirror, with no reflection at its front, absorbs 9.9. With only the radiative loss of a perfect absorber with that gap, a film's efficiency would be 16.4%."]}, "run_times": {"this_property": ["HSE06 single point with band energies (44 atoms, 6 k-points, bands at 2 k-points, spin-polarised): 1.9 min on 32 vCPUs (AMD EPYC).", "r²SCAN+rVV10 single point with independent-particle optics (44 atoms, 48 k-points, 667 bands, k·p interpolation between the k-points, spin-polarised): 12 min on 16 vCPUs (AMD EPYC).", "r²SCAN+rVV10 single point with independent-particle optics (44 atoms, 48 k-points, 1 k-point for the optics, 173 empty bands, spin-polarised): 8.4 min on 16 vCPUs (AMD EPYC).", "Together these used 6.6 vCPU-hours."]}}